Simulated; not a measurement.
{"what": "Modifying a surface, as before an etch: O replaced by S, on bare MgO(100)", "coverage": "8 exchanges in the cell, which is 5.7 per nm², or 1/2 for each (1×1) cell of the unreconstructed face", "series": "The coverage changes, through 1, 4, 8, 12 and 16 in the cell.", "method": "Plane-wave PAW DFT in our DFT code, with a smooth cutoff centred on 570 eV, a Γ-centred 2×2 mesh, a dipole correction, and Gaussian smearing of 0.02 eV, extrapolated to zero. Slabs and gases were relaxed in r²SCAN+rVV10. RPBE, rev-vdW-DF2 and HSE06 are single points on the r²SCAN+rVV10 structures and lattice, and of those only rev-vdW-DF2 has dispersion. The cell keeps the untreated lattice, so a modified layer can be strained. Energies have no zero-point, thermal or spin–orbit terms, and none is a barrier. Each slab's energy had a search for lower electronic states, spin-polarised ones included (a lighter one in HSE06). Each gas is the lowest of a few shapes, in each functional's own lowest spin, which needn't be the measured ground state.", "starting_surface": "Mg₄₈O₄₈, over 140.8 Å². The slab was cut from the bulk crystal, with 3 planes, of which the lowest is held. Its back is bare and relaxed.", "search": "Basin hopping with short anneals, on the learned potentials PET-MAD-XS and PET-MAD-S (1.6), which have no spin, tried 18,260 structures, with the added atoms on the surface, in its bonds and beneath it. From the lowest, 200 more were tried on another learned potential. The lowest structures at a lower coverage (repeated at other sites) were also tried here, first on a learned potential. The surface's own atoms could move, but none was added or lost beyond the exchange, which fixes only the net composition. A structure didn't count if a molecule had come off, if two like added atoms had bonded, if one lay among the held atoms, or if it stood over 6 Å above the starting top. DFT calculated 20 of them and relaxed 15, with PET-MAD-S choosing the optimiser's steps. The lowest in this cell needn't be the real surface's form, nor one that it can reach.", "known_errors": "This surface's values haven't been checked against measurements. On elemental metals, r²SCAN+rVV10 overbound 14 measured adatoms by a mean 12% of their bonds (0.41 eV), and RPBE erred by 5%. Against nine measured enthalpies of reactions among main-group gases, the bare electronic energies were off by a mean 2% (0.16 eV) in r²SCAN+rVV10, 8% in RPBE, 5% in rev-vdW-DF2 and 2% in HSE06. Against four of tungsten's fluorides, which also lack spin–orbit coupling, r²SCAN+rVV10 overbound by a mean 7% (0.9 eV). Removal energies haven't been checked against measurements, and aren't etch rates. They can jump by several eV between coverages, with how well the hole heals. Of about 1,600 whose remaining atoms another calculation also reached, a fifth were over 10% lower with the rest in its lowest known form. RPBE's removal energies can be far below the others'. In one test each on Si, TiN and HfO₂, relaxing the slabs in RPBE at its own volume raised them by 1, 5 and 19% (up to 0.65 eV), which closed under a fifth of that difference. A second search, twice as hard and from another seed, ended over 0.05 eV a cell above or below the first in 3 of 78 plain overlayers, and in 33 of 76 rebuilt layers. Those 33 differed by a median 3% of the mean reaction energy (0.04 eV), and four by over 10%. On the same structures and one k-point, VASP differed from our DFT code by a mean 0.7% in both 173 reaction energies (0.01 eV) and 100 removal energies (0.03 eV). Lower structures can still have been missed. A rebuilt layer's shift of levels depends on the structure that its search ended in, which all the methods share. In 76 such layers a second search moved it by a mean 22% (0.24 eV) in r²SCAN+rVV10, and by up to 2 eV, with a change of sign. It moved 78 plain overlayers' shifts by a mean 4%, and seven of those by 0.05 to 0.5 eV.", "lowest_structure_in_r²SCAN+rVV10": "Back bonds broken in the cell, besides those of the atoms that were exchanged: 5. Added atoms that lie beneath a neighbour: 2. Atoms other than H, N, O, S and halogens that lie over 1.2 Å from the starting places that they best match: 1 Mg (up to 1.8 Å; 1 lifted by over 1.5 Å, and at most 1.8).", "reaction_energies_eV (negative is downhill)": [{"reaction": "O(surface) + H₂S(g) → S(surface) + H₂O(g)", "mean_from_the_starting_surface": {"r²SCAN+rVV10": 0.73, "RPBE": 0.63, "rev-vdW-DF2": 0.75, "HSE06": 0.59}, "methods_on_its_sign": "they agree", "mean_from_4_to_8_in_the_cell": {"r²SCAN+rVV10": 1.12, "RPBE": 0.85, "rev-vdW-DF2": 1.06, "HSE06": 0.97}}, {"reaction": "O(surface) + 1/2 S₂(g) → S(surface) + 1/2 O₂(g)", "mean_from_the_starting_surface": {"r²SCAN+rVV10": 2.39, "RPBE": 2.22, "rev-vdW-DF2": 2.4, "HSE06": 2.26}, "methods_on_its_sign": "they agree"}], "the_modified_layer": {"about": "All in r²SCAN+rVV10, as means over each group. For the surface's own atoms, two numbers are the values before and after the modification. Bonds are judged by distance. A back bond joins two of the starting surface's atoms, other than H and terminal groups, and counts as broken once it's 25% longer or another atom has gone into it. ICOHP (more negative for a stronger covalent bond, and not a bond energy) and the bond order ICOBI come from our DFT code's own, still provisional projection, and compare only between bonds of the same elements. Bader's charges are left out where their basins are in doubt. Löwdin's depend on the projection, and show only trends.", "added_atoms": [{"atoms": "6 S, bonded to 4 Mg", "height_over_those_Å": 1.08, "Bader_charge_e": -1.66, "Löwdin_charge_e": -1.25, "S–Mg": {"length_Å": 2.438, "range_Å": [2.39, 2.66], "ICOHP_eV": -1.61, "ICOBI": 0.24}}, {"atoms": "2 S, bonded to 5 Mg, with at least one of those over 0.6 Å above it", "height_over_those_Å": 0.03, "Bader_charge_e": -1.71, "Löwdin_charge_e": -1.35, "S–Mg": {"length_Å": 2.446, "range_Å": [2.36, 2.48], "ICOHP_eV": -1.32, "ICOBI": 0.17}}], "lowest_and_highest_added_atom_over_the_starting_top_Å": [0.38, 2.09], "mean_distance_to_the_nearest_like_added_atom_Å": {"S": 3.49}, "the_surface's_atoms": [{"atoms": "8 Mg, bonded to 1 S of the added atoms", "rise_Å": 0.08, "Bader_charge_e": [1.74, 1.73], "change_of_Löwdin_charge_e": -0.02, "back_bonds_an_atom": {"before": 5.2, "kept": 4.2, "lost_in_the_exchange": 1.0}, "kept_back_bonds": {"to": "O", "length_Å": [2.096, 2.083], "ICOHP_eV": [-1.37, -1.37], "ICOBI": [0.155, 0.15]}}, {"atoms": "2 Mg, bonded to 2 S of the added atoms", "rise_Å": 0.11, "Bader_charge_e": [1.74, 1.7], "change_of_Löwdin_charge_e": -0.08, "back_bonds_an_atom": {"before": 5.0, "kept": 3.0, "lost_in_the_exchange": 2.0}, "kept_back_bonds": {"to": "O", "length_Å": [2.092, 2.14], "ICOHP_eV": [-1.34, -1.21], "ICOBI": [0.156, 0.138]}}, {"atoms": "6 Mg, bonded to 3 S of the added atoms", "rise_Å": 0.72, "Bader_charge_e": [1.74, 1.7], "change_of_Löwdin_charge_e": -0.08, "back_bonds_an_atom": {"before": 5.0, "kept": 1.3, "broken": 0.7, "lost_in_the_exchange": 3.0}, "kept_back_bonds": {"to": "O", "length_Å": [2.094, 2.07], "ICOHP_eV": [-1.36, -1.34], "ICOBI": [0.159, 0.158]}}, {"atoms": "1 lifted Mg, bonded to 4 S of the added atoms", "rise_Å": 1.81, "Bader_charge_e": [1.74, 1.69], "change_of_Löwdin_charge_e": -0.08, "back_bonds_an_atom": {"before": 5.0, "kept": 0.0, "broken": 1.0, "lost_in_the_exchange": 4.0}}], "broken_back_bonds_in_the_cell": 5}, "levels_eV": {"about": "The edges are the highest filled and lowest empty levels on the mesh, from the vacuum over the top face. The whole slab's are often states of its untreated back, so the upper half's take only levels with a third or more of their weight above about the starting slab's middle, and can jump by 1 eV or more as a level crosses that share. They are a thin slab's, which may be surface states, and aren't the bulk's ionisation energy or electron affinity.", "edges": {"r²SCAN+rVV10": {"before": {"whole_slab": [-5.46, -1.36], "upper_half": [-5.46, -1.36]}, "after": {"whole_slab": [-6.31, -3.34], "upper_half": [-6.31, -2.31]}}, "HSE06": {"before": {"whole_slab": [-6.11, -1.23], "upper_half": [-6.11, -1.23]}, "after": {"whole_slab": [-6.74, -3.26], "upper_half": [-6.74, -2.24]}}}, "rise_of_the_vacuum_level_over_the_held_atoms'_potential": {"r²SCAN+rVV10": 2.08, "RPBE": 2.0, "rev-vdW-DF2": 1.93, "HSE06": 2.14}}, "other_structures": {"others_that_r²SCAN+rVV10_relaxed_to_within_0.01_to_0.2_eV_a_cell": 3, "some_with_other_sites_or_bonds (which needn't be the next lowest)": [{"r²SCAN+rVV10_energy_above_this_one_eV_a_cell": 0.67, "added_atoms": "8 S bonded to 4 Mg. Broken bonds of the surface's own: 0."}]}, "structure": {"about": "Relaxed in r²SCAN+rVV10, in Cartesian Å, and without its 32 deepest atoms.", "cell": [[11.866, 0.0, 0.0], [0.0, 11.866, 0.0], [0.0, 0.0, 24.0]], "added": ["S 7.08 1.16 8.34", "S 10.68 4.76 8.33", "S 4.23 4.54 7.59", "S 10.46 10.17 7.59", "S 7.30 7.61 7.58", "S 1.67 1.38 7.58", "S 10.23 1.61 6.62", "S 7.53 4.30 6.62"], "others": ["Mg 8.88 2.96 8.02", "Mg 5.72 2.72 7.13", "Mg 8.64 11.66 7.13", "Mg 0.18 3.20 7.13", "Mg 9.12 6.12 7.13", "Mg 5.78 6.06 6.51", "Mg 0.11 11.73 6.51", "Mg 5.84 11.78 6.34", "Mg 0.06 6.00 6.34", "Mg 8.88 8.89 6.31", "Mg 2.95 2.96 6.31", "Mg 2.85 6.02 6.28", "Mg 5.82 8.99 6.28", "Mg 0.07 8.79 6.28", "Mg 3.05 11.77 6.28", "O 1.48 7.42 6.23", "O 4.42 10.36 6.23", "O 7.36 10.44 6.22", "O 4.50 1.44 6.22", "O 1.40 4.48 6.22", "O 10.40 7.34 6.22", "O 4.37 7.47 6.19", "O 1.53 10.31 6.19", "Mg 2.95 8.89 6.19", "O 11.85 11.86 4.25", "O 5.92 5.92 4.25", "O 2.95 2.96 4.23", "O 8.88 8.89 4.23", "Mg 7.43 10.43 4.19", "Mg 4.49 1.51 4.19", "Mg 1.41 4.41 4.19", "Mg 10.33 7.35 4.19", "O 5.95 0.03 4.17", "O 11.81 5.89 4.17", "O 2.97 5.89 4.17", "O 5.95 8.87 4.17", "O 2.93 0.03 4.17", "O 11.81 8.91 4.17", "Mg 10.32 1.52 4.16", "Mg 7.44 4.40 4.16", "Mg 4.44 7.40 4.16", "Mg 1.46 10.38 4.16", "Mg 1.45 7.40 4.12", "Mg 4.44 10.39 4.12", "O 2.95 8.89 4.10", "O 8.87 5.92 4.08", "O 11.84 2.95 4.08", "O 8.89 11.86 4.07", "O 5.92 2.97 4.07", "Mg 1.42 1.50 4.06", "Mg 7.42 7.36 4.06", "Mg 10.34 10.42 4.06", "Mg 4.48 4.42 4.06", "Mg 7.45 1.53 4.04", "Mg 10.31 4.39 4.04", "O 8.88 2.96 4.01"]}, "run_times": ["r²SCAN+rVV10 relaxation of the starting surface in our DFT code, with other functionals' single points (96 atoms): 592 s on 16 vCPUs (AMD EPYC).", "r²SCAN+rVV10 relaxations of a gas in our DFT code, with other functionals' single points, 4 runs (2 to 3 atoms): 143 to 800 s each on 8 vCPUs (AMD EPYC).", "relaxations with the treatment undone, on the learned potential PET-MAD-S (1.6): 136 s on 16 vCPUs (AMD EPYC).", "HSE06 single points in our DFT code, from r²SCAN+rVV10's states (96 atoms): 1,001 s on 32 vCPUs (AMD EPYC 9755).", "basin hopping on the learned potentials PET-MAD-XS and PET-MAD-S (1.6), 2 runs (96 atoms): 1,375 to 1,967 s each on 16 vCPUs (AMD EPYC).", "random changes to structures, with no calculation: 7 s on 4 vCPUs (AMD EPYC).", "relaxations with a learned potential, and not DFT, 2 runs (96 atoms): 2 to 17 s each on one shared H100.", "r²SCAN+rVV10 relaxations of a coverage's candidates in our DFT code, with other functionals' single points (96 atoms): 1,533 s on 16 vCPUs (AMD EPYC).", "HSE06 single points in our DFT code, from r²SCAN+rVV10's states (96 atoms): 43 s on one H100."]}